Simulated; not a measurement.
{"formula": "Sr2Zn3In", "space_group": "Fmmm", "property": "plasma frequency and Fermi velocity", "method": {"name": "r²SCAN", "program": "The DFT code and BoltzTraP2 26.3.1", "known_error": "In our tests on 28 metals, its plasma frequencies missed the measured ones by 13% in the median and were mostly too high, most of all in the magnets Fe and FeSn, at 1.7 and 2.6 times the measured."}, "notes": ["BoltzTraP2 interpolated the bands from 2116 irreducible k-points. The sums over the Fermi surface are at 300 K, without spin–orbit coupling. The plasma frequency is Drude's, unscreened. All electrons are taken to have one mean free path λ, which isn't calculated. Correlations that make electrons heavier are left out."], "caution": "The crystal's structure or ground state is in some doubt; see the notes after the results.", "values": {"plasma_frequency_eV": 4.3, "rms_fermi_velocity_1e5_m_per_s": 5.2, "resistivity_times_mean_free_path_1e-16_ohm_m2": 15.4, "lowest_plasma_frequency_eV": 3.45, "highest_plasma_frequency_eV": 4.71, "resistivity_times_mean_free_path_along_best_axis_1e-16_ohm_m2": 13.3, "resistivity_times_mean_free_path_along_worst_axis_1e-16_ohm_m2": 22.4}, "structure": {"cell": {"a": 8.552, "b": 9.265, "c": 16.095}, "sites": [["Sr", "8f", 0.25, 0.25, 0.25], ["Sr", "8g", 0.2417, 0, 0], ["Zn", "8i", 0, 0, 0.1626], ["Zn", "16m", 0, 0.2448, 0.0807], ["In", "8i", 0, 0, 0.3356]], "relaxed_in": "r²SCAN", "starting_structure": "a calculated one from the Alexandria database"}, "ground_state": {"method": "r²SCAN", "program": "dft", "energy_above_hull_meV_per_atom": 30, "magnetic_order": "none"}, "notes_on_the_results": {"notes": ["The plasma frequency is 4.71 eV along c, 4.63 along b and 3.45 along a, with a root mean square of 4.30. On their own k-mesh, these sums have 0.70 states per eV and atom at the Fermi level.", "The resistivity times λ is 13.3 × 10⁻¹⁶ Ω m² along b, 13.5 along c and 22.4 along a, with a harmonic mean of 15.4.", "The remaining notes are on the crystal's structure and ground state.", "Another structure of this formula, one from Alexandria in space group Cm, lies 14 meV per atom below the crystal."]}, "run_times": {"this_property": ["r²SCAN single point with band energies, 9 runs (12 atoms, 147 k-points): from 19 s (bands at 129 k-points) to 3.0 min (bands at 2,116 k-points) on 16 vCPUs, summing to 8.7 min.", "BoltzTraP2, band interpolation and Boltzmann transport, 5 runs (12 atoms, 9 bands): from 5 s (50 irreducible k-points) to 33 s (2,116 irreducible k-points) on 4 vCPUs (AMD EPYC), summing to 65 s.", "Together these used 2.4 vCPU-hours."]}}